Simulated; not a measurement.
{"formula": "TbScO3", "space_group": "Pnma", "property": "the band gap in LAK, TASK, mTASK or HLE17, semilocal stand-ins for a hybrid", "method": {"name": "a meta-GGA made for gaps, starting from the crystal as relaxed in r²SCAN", "program": "VASP 6.6.1", "settings": {"functional": "HLE17"}, "run_in": "HLE17", "in_general": "Each meta-GGA is self-consistent on the ground state's structure and magnetic order, without spin–orbit coupling. Against measured gaps, our mean signed errors for s–p semiconductors and for insulators over 4.5 eV were: TASK +0.1 and −0.5 eV, mTASK +0.4 and +0.5, LAK −0.2 and −2.4, HLE17 −0.3 and −1.7, and r²SCAN −0.6 and −2.5. All were low for oxides with empty d shells, and TASK averaged −0.7 in oxides and fluorides. VASP gives the levels, and our own scripts find the band edges. Any check in GPAW calls Libxc through a wrapper of our own for LAK and HLE17, and makes some of its PAW files afresh.", "caveats": ["HLE17's authors scaled its exchange and correlation empirically, partly to match semiconductors' measured band gaps, and this crystal may have been among those used.", "Our PAW files hold the 4f electrons of Tb in the core, as those of a trivalent ion, so its 4f moments and levels are left out unless a method treats that shell by name."]}, "values": {"band_gap_in_HLE17_in_eV": 4.78, "excess_of_the_least_direct_gap_over_the_band_gap_in_HLE17_in_eV": 0}, "structure": {"cell": {"a": 5.726, "b": 7.915, "c": 5.434}, "sites": [["Tb", "4c", 0.063, 0.25, 0.4802], ["Sc", "4a", 0, 0, 0], ["O", "4c", 0.4464, 0.25, 0.627], ["O", "8d", 0.1945, 0.5664, 0.6919]], "relaxed_in": "r²SCAN", "starting_structure": "a measured one from the Crystallography Open Database"}, "notes_on_the_results": {"notes": ["Band gap in HLE17, by VASP, on the structure that r²SCAN gave: 4.78 eV, direct, at Γ.", "Band gap in r²SCAN itself, by our DFT code in the ground state: 5.07 eV, direct, at Γ."]}, "run_times": {"this_calculation": ["VASP, HLE17 ground state and band-edge search (20 atoms, 36 k-points): 18 min on 16 vCPUs (AMD EPYC)."]}}